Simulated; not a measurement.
{"formula": "C6H4BrNO2", "space_group": "P2_1/c", "property": "electric field gradients and quadrupole couplings", "method": {"name": "r²SCAN+rVV10", "program": "dft", "known_error": "In our tests on 74 crystals, 83 quadrupole couplings of various elements lay typically 10% from the measured ones, and within 25% four times in five, though small ones can be far off."}, "notes": ["The gradients are for atoms at rest. Vzz is the tensor's principal value of largest size. A coupling is the size of eQVzz/h, for the isotope's tabulated quadrupole moment Q (Stone, IAEA, INDC(NDS)-0833, 2021). A site's number counts its element's sites in the structure's order.", "Our tests had no ²H, and no ¹⁴N in a molecule. Where water or a CH₃, NH₃ or NH₄ group turns, a measured coupling is an average, and can be far smaller.", "The remaining notes are on the crystal's structure and ground state.", "In a crystal of molecules, the gap in r²SCAN+rVV10 was typically 35 to 45% narrower than by G₀W₀ in our tests."], "caution": "Some of these results are doubtful; see the notes after them.", "values": {"sites": {"C1": {"Vzz_1e21_V_per_m2": 3.26, "asymmetry": 0.14}, "C2": {"Vzz_1e21_V_per_m2": 3.44, "asymmetry": 0.86}, "C3": {"Vzz_1e21_V_per_m2": -2.45, "asymmetry": 0.02}, "C4": {"Vzz_1e21_V_per_m2": 4.41, "asymmetry": 0.21}, "C5": {"Vzz_1e21_V_per_m2": 1.67, "asymmetry": 0.56}, "C6": {"Vzz_1e21_V_per_m2": 3.33, "asymmetry": 0.75}, "H1": {"Vzz_1e21_V_per_m2": 2.78, "asymmetry": 0.07, "isotope": "2H", "quadrupole_coupling_size_MHz": 0.192, "highest_NQR_line_MHz": 0.147}, "H2": {"Vzz_1e21_V_per_m2": 1.99, "asymmetry": 0.17, "isotope": "2H", "quadrupole_coupling_size_MHz": 0.138, "highest_NQR_line_MHz": 0.109}, "H3": {"Vzz_1e21_V_per_m2": 2.72, "asymmetry": 0.06, "isotope": "2H", "quadrupole_coupling_size_MHz": 0.188, "highest_NQR_line_MHz": 0.143}, "H4": {"Vzz_1e21_V_per_m2": 2.83, "asymmetry": 0.03, "isotope": "2H", "quadrupole_coupling_size_MHz": 0.195, "highest_NQR_line_MHz": 0.148}, "O1": {"Vzz_1e21_V_per_m2": 12.6, "asymmetry": 0.15, "isotope": "17O", "quadrupole_coupling_size_MHz": 7.79, "highest_NQR_line_MHz": 2.32}, "O2": {"Vzz_1e21_V_per_m2": -15.2, "asymmetry": 0.04, "isotope": "17O", "quadrupole_coupling_size_MHz": 9.38, "highest_NQR_line_MHz": 2.81}, "N": {"Vzz_1e21_V_per_m2": -8.0, "asymmetry": 0.05, "isotope": "14N", "quadrupole_coupling_size_MHz": 3.95, "highest_NQR_line_MHz": 3.01}, "Br": {"Vzz_1e21_V_per_m2": 78.8, "asymmetry": 0.22, "Vzz_axis": "towards a neighbouring C", "isotope": "79Br", "quadrupole_coupling_size_MHz": 588, "highest_NQR_line_MHz": 296}}}, "structure": {"cell": {"a": 3.835, "b": 12.683, "c": 12.642, "beta": 95.35}, "sites": [["C", "4e", 0.0303, 0.0557, 0.3552], ["C", "4e", 0.1396, 0.1159, 0.4432], ["C", "4e", 0.1418, 0.7362, 0.6275], ["C", "4e", 0.1781, 0.6036, 0.2261], ["C", "4e", 0.2697, 0.71, 0.22], ["C", "4e", 0.4873, 0.7417, 0.8114], ["H", "4e", 0.1081, 0.5259, 0.8493], ["H", "4e", 0.2406, 0.2227, 0.0573], ["H", "4e", 0.302, 0.085, 0.511], ["H", "4e", 0.2706, 0.5593, 0.2962], ["O", "4e", 0.3753, 0.1866, 0.1211], ["O", "4e", 0.5309, 0.6471, 0.8232], ["N", "4e", 0.0531, 0.2177, 0.4516], ["Br", "4e", 0.2345, 0.5924, 0.6011]], "relaxed_in": "r²SCAN+rVV10", "starting_structure": "a measured one from the Crystallography Open Database"}, "ground_state": {"method": "r²SCAN+rVV10", "program": "dft", "energy_above_hull_meV_per_atom": 286, "magnetic_order": "none"}, "notes_on_the_results": {"notes": ["By Löwdin's projections, Br's p orbital along the axis of Vzz holds 1.17 electrons, and the two across it 1.92 each on average. These counts move charge from anions to cations, so they compare only between sites with like neighbours, and to about 0.03 electron. In our tests such counts followed large changes of a gradient, but not always those of about 10%.", "Where the asymmetry is near 1, Vzz's sign and axis say little.", "The remaining notes are on the crystal's structure and ground state.", "Its volume ends 6% smaller than in the measured structure from which it began. The calculation leaves out thermal and zero-point expansion.", "Another structure of this formula, a measured one (COD 8105170) in space group P2_1/c too, made of separate C₆H₄O₂NBr molecules whose atoms are bonded differently, lies 11 meV per atom below the crystal."]}, "run_times": {"this_property": ["r²SCAN+rVV10 single point with electric field gradients (56 atoms, 72 k-points): 10 s on 16 vCPUs (AMD EPYC).", "r²SCAN+rVV10 single point (56 atoms, 72 k-points): 38 s on 16 vCPUs (Intel Xeon).", "Together these used 13 vCPU-minutes."]}}